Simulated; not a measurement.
{"formula": "GdTaO4", "space_group": "I4_1/a", "property": "refractive index and optical absorption", "method": {"name": "r²SCAN by independent particles, moved to HSE06's gap, without excitons, local fields, phonons or spin–orbit coupling", "program": "our DFT code", "known_error": "We have no test on magnets, and in our tests on 54 other crystals with direct gaps over 1.2 eV, it missed the refractive index measured below the gap by 3% on average."}, "notes": ["In a magnet one shift for all transitions is crude, and those within an ion's own shell, which colour many such crystals, are missing. r²SCAN misplaces the f levels of Gd, so the transitions from or to them are unreliable.", "Spin–orbit coupling, which is left out, narrows the band gap by an estimated 0.07 eV, and may move the onsets by as much.", "The onsets share the error of HSE06's gap. In our tests on 35 oxides of early transition metals to which it gave over 4 eV, HSE06's gap was always wider than the measured one, mostly an edge of absorption, by 1.0 eV on average.", "Coordinates of k are in the reciprocal axes of the conventional cell.", "The remaining notes are on the crystal's structure and ground state.", "In a wide-gap oxide of Ti, V, Nb, Ta, Mo or W, the gap in r²SCAN is typically 0 to 15% below the measured edge of absorption, by our tests.", "r²SCAN can choose the wrong magnetic order, or give one to a crystal that really has none."], "values": {"refractive_index_at_long_wavelengths": 2.03, "electronic_permittivity": 4.14, "refractive_index_at_589_nm": 2.07, "refractive_index_at_589_nm_by_polarisation": {"across c": 2.09, "along c": 2.03}, "birefringence_at_long_wavelengths": 0.055, "birefringence_at_589_nm": 0.059, "abbe_number": 46, "onset_of_direct_absorption_at_1_per_μm_eV": 6.4, "onset_above_band_gap_eV": 0.22, "onset_of_direct_absorption_at_10_per_μm_eV": 6.48, "direct_absorption_at_589_nm_per_μm": 0, "efficiency_of_an_ideal_solar_cell_0.5_μm_thick_by_direct_absorption_percent": 0.0}, "structure": {"origin_choice": 2, "cell": {"a": 5.25, "c": 11.115}, "sites": [["Gd", "4a", 0, 0.25, 0.125], ["Ta", "4b", 0, 0.25, 0.625], ["O", "16f", 0.175, 0.0033, 0.7146]], "relaxed_in": "r²SCAN", "starting_structure": "a guess, made by putting other elements into another crystal's structure, and relaxing or resizing it with learned potentials"}, "ground_state": {"method": "r²SCAN", "program": "our DFT code", "energy_above_hull_meV_per_atom": 16, "magnetic_order": "antiferromagnetic"}, "repeats": [{"of": "an absorption spectrum", "report": ["Optical spectrum by independent particles, in VASP with r²SCAN, on the structure that r²SCAN relaxed in our DFT code, without excitons, local fields, phonons or spin–orbit coupling. It takes from our DFT code what the highest bands add to ε₁. VASP's own direct gap at our DFT code's k-point is 4.94 eV, against 5.08 in our DFT code. VASP's spectrum is moved to the first run's gaps in HSE06, which weren't repeated here.", "It gives: Kane energy of the transition across the least direct gap, 0.08 eV; photon energy at which absorption reaches 1 per μm, 6.41 eV; height of the onset of absorption above the band gap, 0.23 eV; absorption coefficient at 589 nm, 0.00 per μm; spread of the onset of absorption between polarisations, 0.03 eV; refractive index at 589 nm, 2.06; birefringence at 589 nm, 0.058; electronic permittivity by independent particles, 4.11; Abbe number, 48.1; long-wave birefringence by independent particles, 0.054; limiting solar efficiency of a film 500 nm thick, 0.0%."]}], "notes_on_the_results": {"notes": ["Every transition is moved up by 1.31 eV, which makes the least direct gap 6.39 eV, as in HSE06. The band gap in HSE06 is 6.18 eV, and without phonons nothing is absorbed between the two.", "The transition across r²SCAN's least direct gap, at a point near k = (0, 0, 0.78), is weak: its Kane energy 2|p|²/m is 0.19 eV, as a mean over polarisations (0.28 across c and 0.00 along c). That is summed over the 2 transitions within about 0.03 eV of the lowest. The first transition at that point whose mean Kane energy is 1 eV or more lies 0.63 eV higher. But absorption is strong just above that gap, so the transition across the least direct gap doesn't describe the edge.", "The polarisations' onsets lie close together: their spread, from where one reaches 1 per μm to where all do, is 0.05 eV.", "Up to 13 eV, the mean ε₂, smoothed, has peaks of 5.6 at 7.6 eV and 7.1 at 11.0 eV.", "The remaining notes are on the crystal's structure and ground state.", "The crystal lies 16 meV per atom above another structure of this formula, one from the Materials Project in space group P2/c."]}, "run_times": {"this_property": ["Our DFT code, HSE06 single point with band energies (12 atoms, 32 k-points, bands at 7 k-points, spin-polarised): 26 s on 16 vCPUs (AMD EPYC).", "Our DFT code, r²SCAN single point with independent-particle optics, 2 runs (12 atoms, 245 k-points, spin-polarised): 80 s (1 k-point for the optics, 57 empty bands) and 7.3 min (69 empty bands) on 4 vCPUs (AMD EPYC).", "Together these used 41 vCPU-minutes."]}}